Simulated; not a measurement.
{"formula": "CsRbZrTe3", "space_group": "C2/c", "property": "electric field gradients and quadrupole couplings", "method": {"name": "r²SCAN+rVV10", "program": "dft", "known_error": "In our tests on 74 crystals, 83 quadrupole couplings of various elements lay typically 10% from the measured ones, and within 25% four times in five, though small ones can be far off."}, "notes": ["The gradients are for atoms at rest. Vzz is the tensor's principal value of largest size. A coupling is the size of eQVzz/h, for the isotope's tabulated quadrupole moment Q (Stone, IAEA, INDC(NDS)-0833, 2021). A site's number counts its element's sites in the structure's order.", "Spin–orbit coupling is left out, which can move the gradients at and beside Te. In our tests it moved some heavy elements' by next to nothing, and Bi's in Bi₂Se₃ by over half.", "The remaining notes are on the crystal's structure and ground state.", "Without spin–orbit coupling, a narrow gap in r²SCAN+rVV10 of a compound of Sb, Te, Hg or Tl can be too wide as well as too narrow."], "caution": "Some of these results are doubtful; see the notes after them.", "structure": {"cell": {"a": 8.054, "b": 17.482, "c": 7.618, "beta": 109.18}, "sites": [["Cs", "4e", 0, 0.2476, 0.25], ["Rb", "4e", 0, 0.6029, 0.25], ["Zr", "4e", 0, 0.9576, 0.25], ["Te", "4e", 0, 0.8001, 0.25], ["Te", "8f", 0.2306, 0.0509, 0.521]], "relaxed_in": "r²SCAN+rVV10", "starting_structure": "a guess, made by putting other elements into a known structure and scaling its cell"}, "values": {"sites": {"Cs": {"Vzz_1e21_V_per_m2": -5.08, "asymmetry": 0.49, "isotope": "133Cs", "quadrupole_coupling_size_MHz": 0.421, "highest_NQR_line_MHz": 0.088}, "Rb": {"Vzz_1e21_V_per_m2": -3.24, "asymmetry": 0.54, "Vzz_axis": "along b (towards a neighbouring Te)", "isotope": "87Rb", "quadrupole_coupling_size_MHz": 10.5, "highest_NQR_line_MHz": 5.47}, "Zr": {"Vzz_1e21_V_per_m2": -4.17, "asymmetry": 0.63, "isotope": "91Zr", "quadrupole_coupling_size_MHz": 17.8, "highest_NQR_line_MHz": 4.99}, "Te1": {"Vzz_1e21_V_per_m2": 8.75, "asymmetry": 0.91}, "Te2": {"Vzz_1e21_V_per_m2": -5.09, "asymmetry": 0.49}}}, "ground_state": {"method": "r²SCAN+rVV10", "program": "dft", "energy_above_hull_meV_per_atom": 40, "magnetic_order": "none"}, "notes_on_the_results": {"notes": ["Where the asymmetry is near 1, Vzz's sign and axis say little."]}, "run_times": {"this_property": ["r²SCAN+rVV10 single point with electric field gradients (12 atoms, 90 k-points): 24 s on 16 vCPUs (Intel Xeon)."]}}